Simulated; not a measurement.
{"material": "amorphous SiO₂/largely crystalline HfO₂ with an oxide layer of 75% Lu and 25% Rb", "family": "dipole layers between amorphous silica and largely crystalline hafnia", "design": {"dopant": "Rb", "codopant": "Lu", "share": 75}, "added_cations_1e14_per_cm2": {"Lu": 5.44, "Rb": 1.81}, "method": "Learned potentials made this structure. NEP89 quenched the two films, and PET-MAD relaxed them, and then, with every mass set to 25 u, melted the middle of the stack at 5000 K, held it at 3200 K for 4.5 ps, cooled it to 1400 K in 9 ps and then to 100 K, and relaxed it. r²SCAN at 500 eV (PAW, Γ point, dipole correction) then relaxed it for up to 12 steps, towards 0.12 eV/Å. Atoms tagged 0 stayed where the potentials put them, and those tagged 2 moved as one body. The undoped stacks' and crystalline oxides' values were calculated beforehand in the DFT code, with the same PAW files. A threshold shift is the vacuum step of a blank, which is the same stack with a layer of HfO₂, less this stack's.", "check_against_measurements": "This method missed its check: for six elements, differences between mean shifts were 0.32 V off, where 0.25 was allowed and predicting no change gives 0.44. That supports a large change's direction, and not its size. The other quantities are unchecked. No measured shift was compared for Lu. No measured shift was compared for Rb.", "limits": "There is no silicon channel, gate metal or fixed charge, and the layer was put at the interface by hand. The potentials have no explicit long-range electrostatics. PET-MAD's energies favour large dipoles more than r²SCAN's do, so it probably exaggerates differences between layers. The slab's free faces can set its gap. The melt's height is fixed by an assumed volume for each oxide, which the added thickness mostly repeats.", "note": "This is one small glass. Its step scatters from glass to glass by 0.6 to 1.2 V, depending on the layer, so only the mean of many is a prediction. A state's shares are as the DFT code divides it among the atoms, and another division would give other shares.", "zero_of_the_shifts": "The blank only adds HfO₂ to HfO₂, which should shift nothing, yet its vacuum step lies 0.26 ± 0.05 V from that of the stack with no layer, for an unknown cause. So the zero of these shifts is unsure by about that much, and those from the blank were mostly more negative than the measured ones.", "threshold_shift_of_all_cells_V": {"mean": -0.663, "standard_error": 0.092, "cells": 127, "mean_from_the_stack_with_no_layer": -0.401}, "r2SCAN": {"vacuum_step_hafnia_less_silica_eV": -0.496, "slab_gap_eV": 4.205, "highest_filled_state_shares": {"O": 0.95, "Si": 0.0, "Hf": 0.04, "Lu": 0.01, "Rb": 0.0}, "lowest_empty_state_shares": {"O": 0.62, "Si": 0.14, "Hf": 0.08, "Lu": 0.14, "Rb": 0.03}, "threshold_shift_V": -1.097, "largest_force_left_eV_per_angstrom": 0.106, "dopants": {"Lu": {"effective_coordination_number": 5.16, "oxygen_bond_angstrom": 2.187, "share_of_its_oxygens_on_Si": 0.44, "share_of_its_oxygens_on_Hf": 0.59}, "Rb": {"effective_coordination_number": 5.52, "oxygen_bond_angstrom": 2.907, "share_of_its_oxygens_on_Si": 1.0, "share_of_its_oxygens_on_Hf": 0.2}}, "Si_O_Si_bridges": 41, "oxygens_on_one_Si": 14, "O_O_bonds": 0}, "structure_from_the_learned_potentials": {"cell_angstrom": [10.5, 10.5, 29.0], "elements": "O O O Si O O Si O O Si Si Si O O Si Si O Si O Si O Si Si Si O O Si O Si O O O Si Si O O Si O O Si O O Si O O O O O O O O O O Si O Si Si O O Si O O O O O O O O Si O O O O O O O Hf Hf Hf Hf Hf Hf O Hf O Hf O O O O Hf O Hf O O O Hf O O Hf O O O O O O Hf Hf O O O O Hf Hf O O O O O O O O O O Hf O O O O O Hf Hf Hf Hf O Hf O Hf O O O O O Hf O O Lu O O Lu O Lu Rb O Lu O Lu Lu O O Rb O", "tags": "100100001000001110111101111100100010100001000010111100110001100001110101211222212111111212221122221122111111212121212111212221212211222212121221111111111111111111", "positions_angstrom": [[2.041, 6.231, 11.305], [1.394, 6.51, 7.392], [8.62, 4.161, 5.134], [0.544, 5.878, 10.723], [8.257, 10.079, 8.674], [5.277, 7.773, 5.606], [3.845, 8.242, 6.174], [9.301, 0.424, 6.573], [2.408, 9.724, 12.896], [4.896, 7.31, 8.885], [1.675, 0.043, 8.76], [8.517, 4.153, 8.262], [9.757, 8.275, 7.306], [2.667, 0.768, 7.723], [7.188, 9.266, 9.795], [6.956, 1.715, 10.959], [5.688, 2.289, 11.921], [6.628, 7.547, 6.46], [4.513, 6.626, 12.316], [2.048, 0.467, 11.884], [4.015, 2.233, 9.846], [2.952, 6.105, 14.999], [4.367, 3.67, 6.177], [2.046, 8.938, 14.344], [7.966, 6.744, 19.348], [3.233, 5.84, 16.58], [8.267, 6.365, 10.713], [8.11, 7.98, 10.279], [2.022, 5.938, 6.009], [6.277, 7.185, 8.027], [7.032, 6.003, 11.614], [3.202, 4.806, 6.043], [3.911, 0.792, 6.712], [8.727, 9.536, 7.224], [6.556, 2.37, 9.506], [3.847, 7.892, 7.778], [8.163, 9.284, 16.132], [3.892, 2.138, 5.754], [4.679, 3.568, 7.766], [0.535, 7.675, 8.112], [0.061, 2.708, 6.303], [8.285, 2.232, 11.625], [7.195, 4.681, 5.805], [7.486, 8.92, 6.392], [1.434, 8.998, 8.356], [0.747, 5.16, 5.292], [3.104, 7.666, 14.53], [3.81, 9.864, 5.932], [0.207, 6.938, 9.521], [6.975, 0.036, 10.867], [5.616, 8.654, 9.731], [3.139, 1.675, 12.208], [7.202, 4.192, 7.343], [10.064, 4.243, 5.954], [4.19, 1.989, 16.66], [3.623, 5.869, 11.263], [5.148, 2.332, 8.695], [7.341, 6.294, 5.744], [0.371, 0.977, 8.559], [4.152, 2.614, 11.399], [2.19, 0.029, 10.307], [2.702, 7.331, 5.42], [9.688, 4.899, 7.405], [8.979, 2.593, 8.379], [5.714, 4.137, 5.327], [0.472, 4.297, 10.594], [4.211, 6.162, 9.742], [8.362, 5.164, 9.564], [9.943, 1.676, 7.427], [3.988, 4.241, 11.589], [5.21, 1.019, 7.708], [2.457, 9.999, 15.521], [9.846, 0.852, 23.866], [1.009, 10.4, 18.073], [6.748, 10.125, 16.005], [1.096, 3.245, 21.85], [2.849, 4.663, 22.331], [1.096, 2.0, 23.437], [8.102, 7.245, 23.441], [6.337, 5.66, 18.735], [6.348, 4.664, 22.33], [8.031, 2.801, 19.585], [2.75, 2.08, 19.166], [8.097, 8.704, 19.653], [6.348, 5.456, 16.724], [9.961, 1.16, 17.314], [4.125, 5.061, 14.43], [8.108, 8.494, 21.858], [1.423, 5.592, 14.776], [1.098, 5.773, 22.05], [9.849, 9.909, 22.344], [1.1, 8.494, 21.857], [1.106, 3.261, 19.682], [0.677, 7.107, 19.114], [9.852, 8.541, 23.82], [2.848, 8.543, 23.814], [8.098, 1.998, 23.436], [2.846, 3.295, 23.806], [9.65, 5.479, 16.228], [4.467, 8.984, 19.496], [9.847, 3.294, 23.811], [4.597, 0.524, 22.047], [9.8, 9.603, 20.18], [6.387, 9.605, 20.128], [7.634, 5.06, 14.23], [4.551, 10.322, 17.966], [6.088, 1.11, 17.219], [0.556, 3.876, 15.777], [4.599, 5.777, 22.042], [2.841, 8.214, 18.516], [6.345, 3.294, 23.801], [2.776, 4.528, 20.252], [2.846, 9.911, 22.34], [2.735, 0.647, 17.13], [2.852, 6.1, 23.859], [8.012, 1.269, 18.084], [8.1, 0.521, 22.051], [9.879, 4.431, 20.226], [6.012, 2.028, 19.183], [1.08, 4.476, 18.035], [2.847, 0.854, 23.862], [8.024, 4.234, 18.24], [1.095, 0.522, 22.052], [4.595, 3.251, 21.847], [6.347, 9.912, 22.339], [10.024, 2.066, 19.257], [6.349, 6.101, 23.858], [6.37, 4.325, 20.259], [8.103, 3.245, 21.849], [8.1, 5.774, 22.047], [7.869, 4.267, 16.016], [4.402, 3.064, 19.773], [4.596, 2.0, 23.431], [4.601, 7.247, 23.437], [9.848, 6.099, 23.863], [9.849, 4.66, 22.335], [6.5, 2.786, 16.052], [1.099, 7.246, 23.442], [9.358, 10.386, 15.923], [6.35, 8.543, 23.811], [2.853, 9.892, 20.315], [4.599, 8.499, 21.855], [6.345, 0.854, 23.86], [1.193, 8.977, 19.538], [0.606, 1.09, 12.116], [9.385, 2.871, 16.334], [9.763, 5.716, 18.512], [8.29, 8.8, 17.686], [10.437, 3.634, 13.949], [4.674, 4.077, 16.308], [5.023, 7.067, 19.18], [9.746, 6.643, 14.371], [9.127, 10.089, 13.076], [0.57, 8.32, 14.245], [5.876, 5.09, 13.015], [1.303, 2.064, 16.523], [2.771, 6.09, 18.602], [10.205, 2.955, 12.019], [9.689, 6.302, 11.684], [4.544, 4.472, 18.392], [5.327, 9.055, 13.275], [8.319, 8.092, 15.041]]}, "structure_after_r2SCAN": {"cell_angstrom": [10.5, 10.5, 29.0], "elements": "O O O Si O O Si O O Si Si Si O O Si Si O Si O Si O Si Si Si O O Si O Si O O O Si Si O O Si O O Si O O Si O O O O O O O O O O Si O Si Si O O Si O O O O O O O O Si O O O O O O O Hf Hf Hf Hf Hf Hf O Hf O Hf O O O O Hf O Hf O O O Hf O O Hf O O O O O O Hf Hf O O O O Hf Hf O O O O O O O O O O Hf O O O O O Hf Hf Hf Hf O Hf O Hf O O O O O Hf O O Lu O O Lu O Lu Rb O Lu O Lu Lu O O Rb O", "tags": "100100001000001110111101111100100010100001000010111100110001100001110101211222212111111212221122221122111111212121212111212221212211222212121221111111111111111111", "positions_angstrom": [[1.959, 6.238, 11.267], [1.394, 6.51, 7.392], [8.62, 4.161, 5.134], [0.47, 5.881, 10.685], [8.257, 10.079, 8.674], [5.277, 7.773, 5.606], [3.845, 8.242, 6.174], [9.301, 0.424, 6.573], [2.251, 9.659, 12.808], [4.896, 7.31, 8.885], [1.675, 0.043, 8.76], [8.517, 4.153, 8.262], [9.757, 8.275, 7.306], [2.667, 0.768, 7.723], [7.152, 9.275, 9.785], [6.861, 1.714, 10.962], [5.585, 2.298, 11.899], [6.628, 7.547, 6.46], [4.429, 6.629, 12.234], [1.96, 0.438, 11.844], [3.985, 2.182, 9.808], [2.614, 5.981, 14.78], [4.367, 3.67, 6.177], [1.777, 8.829, 14.198], [7.553, 6.617, 19.09], [2.849, 5.66, 16.356], [8.184, 6.357, 10.676], [8.059, 7.986, 10.284], [2.022, 5.938, 6.009], [6.277, 7.185, 8.027], [6.917, 5.959, 11.505], [3.202, 4.806, 6.043], [3.911, 0.792, 6.712], [8.727, 9.536, 7.224], [6.539, 2.404, 9.508], [3.847, 7.892, 7.778], [7.79, 9.183, 15.906], [3.892, 2.138, 5.754], [4.679, 3.568, 7.766], [0.535, 7.675, 8.112], [0.061, 2.708, 6.303], [8.184, 2.211, 11.628], [7.195, 4.681, 5.805], [7.486, 8.92, 6.392], [1.434, 8.998, 8.356], [0.747, 5.16, 5.292], [2.822, 7.547, 14.366], [3.81, 9.864, 5.932], [0.148, 6.962, 9.507], [6.88, 0.05, 10.827], [5.585, 8.652, 9.717], [3.044, 1.658, 12.184], [7.202, 4.192, 7.343], [10.064, 4.243, 5.954], [3.822, 1.854, 16.454], [3.532, 5.865, 11.193], [5.148, 2.332, 8.695], [7.341, 6.294, 5.744], [0.371, 0.977, 8.559], [4.05, 2.594, 11.356], [2.202, 0.015, 10.285], [2.702, 7.331, 5.42], [9.688, 4.899, 7.405], [8.979, 2.593, 8.379], [5.714, 4.137, 5.327], [0.424, 4.311, 10.476], [4.157, 6.157, 9.689], [8.33, 5.165, 9.533], [9.943, 1.676, 7.427], [3.866, 4.222, 11.478], [5.21, 1.019, 7.708], [2.131, 9.865, 15.398], [9.42, 0.693, 23.625], [0.602, 10.26, 17.861], [6.373, 10.018, 15.761], [0.67, 3.086, 21.609], [2.423, 4.504, 22.09], [0.67, 1.841, 23.197], [7.676, 7.086, 23.2], [5.931, 5.521, 18.485], [5.922, 4.505, 22.09], [7.643, 2.672, 19.36], [2.354, 1.925, 18.95], [7.676, 8.569, 19.424], [5.975, 5.322, 16.472], [9.593, 1.033, 17.106], [3.789, 4.948, 14.199], [7.682, 8.335, 21.617], [1.074, 5.519, 14.56], [0.672, 5.614, 21.81], [9.423, 9.75, 22.103], [0.674, 8.335, 21.617], [0.708, 3.111, 19.462], [0.304, 6.946, 18.914], [9.426, 8.382, 23.579], [2.422, 8.384, 23.573], [7.671, 1.839, 23.195], [2.42, 3.136, 23.565], [9.32, 5.366, 16.073], [4.057, 8.83, 19.262], [9.421, 3.135, 23.57], [4.171, 0.365, 21.806], [9.383, 9.451, 19.941], [5.971, 9.463, 19.894], [7.481, 5.014, 14.066], [4.2, 10.192, 17.759], [5.715, 0.989, 16.987], [0.254, 3.775, 15.656], [4.173, 5.618, 21.802], [2.434, 8.097, 18.254], [5.919, 3.135, 23.561], [2.375, 4.373, 20.015], [2.42, 9.752, 22.099], [2.369, 0.527, 16.997], [2.426, 5.941, 23.618], [7.628, 1.161, 17.843], [7.674, 0.362, 21.811], [9.453, 4.266, 19.989], [5.624, 1.902, 18.946], [0.702, 4.342, 17.836], [2.421, 0.695, 23.621], [7.624, 4.103, 18.009], [0.669, 0.363, 21.812], [4.169, 3.092, 21.606], [5.921, 9.753, 22.098], [9.63, 1.914, 19.045], [5.923, 5.942, 23.617], [5.952, 4.196, 20.017], [7.677, 3.086, 21.609], [7.674, 5.615, 21.806], [7.537, 4.127, 15.832], [4.011, 2.926, 19.534], [4.17, 1.841, 23.191], [4.174, 7.088, 23.196], [9.422, 5.94, 23.622], [9.423, 4.501, 22.094], [6.144, 2.667, 15.772], [0.673, 7.087, 23.201], [8.984, 10.284, 15.707], [5.924, 8.384, 23.57], [2.439, 9.742, 20.071], [4.172, 8.34, 21.614], [5.919, 0.695, 23.619], [0.781, 8.829, 19.31], [0.511, 1.05, 12.006], [9.062, 2.768, 16.137], [9.367, 5.592, 18.309], [7.886, 8.704, 17.461], [10.235, 3.485, 13.806], [4.312, 3.92, 16.065], [4.601, 6.911, 18.933], [9.45, 6.533, 14.216], [8.998, 10.03, 12.928], [0.3, 8.237, 14.044], [5.723, 5.06, 12.912], [0.953, 1.943, 16.362], [2.385, 5.954, 18.375], [10.118, 2.92, 11.866], [9.597, 6.26, 11.639], [4.153, 4.324, 18.144], [5.131, 9.048, 13.333], [7.973, 8.003, 14.813]]}, "run_times": ["melt and quench of 2 cells with the learned potential PET-MAD, 64 runs (162 atoms): 2,003 to 5,338 s each on 4 vCPUs (AMD EPYC, Intel Xeon).", "r²SCAN relaxation, 128 runs (162 atoms): 145 to 901 s each on 16 vCPUs (AMD EPYC, Intel Xeon).", "HSE06 single point, 4 runs (162 atoms): 586 to 920 s each on 16 vCPUs (AMD EPYC, Intel Xeon)."]}